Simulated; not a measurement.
{"formula": "Bi2O2(SeO4)", "space_group": "Ccce", "property": "doping limits", "method": {"name": "r²SCAN supercells of the charged native defects, at one k-point, corrected for their size, and set against HSE06's band edges", "program": "VASP 6.6.1, with our DFT code for the band edges and the permittivity, and pydefect 0.10.1 for the correction", "known_error": "Where two crystals' limits differed by 0.75 eV or more, the one with the lower value had reached the higher measured carrier density in 26 of 26 p-type pairs, mostly against three oxides, and 36 of 47 n-type ones, and in wide gaps the limits can be too hopeful by 0.7 eV or more."}, "notes": ["The limits are from vacancies of Bi, Se and O; the vacancy of a whole SeO₄ ion; interstitial Bi, Se and O; the antisites O on Bi, O on Se, Bi on O, Se on O and Se on Bi. Net charges are in brackets, with any spin. With its electrons paired, each is taken at its usual charges, or, if it has none, at growing charges of both signs, up to one that is too great for it, and beyond 4 only as far as its ions' full charges lead. Unpaired electrons are tried where one of those states has a level for them. A listed state needn't be the defect's stable one anywhere in the gap, and at a high charge may include carriers that the host traps beside it. No molecular ion was calculated as an interstitial. The supercell has 72 atoms, and its images lie 10.0 Å apart. There, at one mean-value k-point, away from Γ, VASP relaxed 120 defect structures with PBEsol, and then, with r²SCAN, each defect's best at each charge that it held. A relaxation stops, often at its first step in the second functional, once it is predicted to gain under 4 meV more in the first or 8 meV in the second, and that gain is counted. One that runs out of steps may have up to 50 meV left. The size correction (after Kumagai and Oba) uses a static permittivity of 23 to 63 by axis.", "A limit is the Fermi level at which the first of these native defects costs nothing, and says nothing of whether a dopant dissolves or is shallow.", "The remaining notes are on the crystal's structure and ground state.", "With spin–orbit coupling a gap in r²SCAN is usually too narrow, so it needn't be nearer the real one than the gap without."], "caution": "Some of these results are doubtful; see the notes after them.", "structure": {"origin_choice": 2, "cell": {"a": 5.727, "b": 15.221, "c": 5.746}, "sites": [["Bi", "8f", 0, 0.5788, 0.25], ["Se", "4a", 0, 0.25, 0.25], ["O", "8h", 0.25, 0, 0.0116], ["O", "16i", 0.1569, 0.1803, 0.4063]], "relaxed_in": "r²SCAN", "starting_structure": "a guess, made by putting other elements into another crystal's structure, and relaxing or resizing it with learned potentials"}, "values": {"host_band_gap_eV": 3.53, "p_type_limit_above_valence_band_eV": 1.8, "n_type_limit_below_conduction_band_eV": 1.27, "growth_for_these_limits": "the one that needs the least gas"}, "ground_state": {"method": "r²SCAN", "program": "our DFT code", "energy_above_hull_meV_per_atom": 9, "magnetic_order": "none"}, "notes_on_the_results": {"notes": ["Aligned by the mean electrostatic potential, HSE06's valence-band top lies 0.53 eV below r²SCAN's, and its conduction-band bottom 0.29 eV above r²SCAN's, whose gap is 2.70 eV with the supercell's settings. These values leave out spin–orbit coupling, which narrows the ground state's gap by 0.48 eV. The chemical potentials are bounded by the crystal's competing phases, calculated in our DFT code with r²SCAN at 0 K, and by O₂ at 1000 K and 1 bar, with free energies from CODATA and the NIST-JANAF tables. Any lower form of its own formula is ignored. These energies put the crystal 9 meV per atom above its competing phases of other formulas, which is within the functional's error, so it is taken as level with them, which narrows the chemical potentials' range or fixes them.", "p-type limit: 1.80 eV, counted from the valence-band top into the gap. With the Fermi level there, the SeO₄ vacancy (2+) costs nothing. This is with chemical potentials, counted from the elements at 0 K, of −3.07 eV for Bi, −2.07 eV for Se and −0.28 eV for O, in equilibrium with solid Bi₁₄O₁₆(SeO₄)₅ (structure by analogy), solid Bi₂O(SeO₄)₂ (structure by analogy) and solid Bi₂O₂(SeO₃) from the Materials Project. By these energies the crystal can't form from O₂ at 1000 K and 1 bar (−1.10 eV for O), so the growth that needs the least of that gas is taken, whether or not it is the best. For p-type doping it is usually the worst. The limit depends on how stable solid Bi₁₄O₁₆(SeO₄)₅ and solid Bi₂O(SeO₄)₂ really are, for which only a predicted structure was used.", "In that growth, with the Fermi level at the valence-band top, the formation energies, in the order in which the donors would pin it, are −3.60 eV for the SeO₄ vacancy (2+), −2.05 eV for the O vacancy (2+), −3.56 eV for Se on O (6+), −2.34 eV for Se on O (4+), −3.13 eV for interstitial Se (6+), −2.19 eV for interstitial Se (5+, spin 1/2), −2.58 eV for Bi on O (6+, spin 1/2), −1.55 eV for interstitial Se (4+), −1.93 eV for Bi on O (5+), −0.37 eV for Se on Bi (+), −1.73 eV for interstitial Bi (5+), −0.96 eV for interstitial Bi (3+), −0.84 eV for Bi on O (4+, spin 1/2), −0.74 eV for interstitial Bi (4+, spin 1/2), −0.37 eV for interstitial Se (3+, spin 1/2), −0.21 eV for O on Se (3+, spin 3/2), −0.05 eV for Bi on O (3+), 0.61 eV for O on Se (2+, spin 1), 0.99 eV for Se on O (3+, spin 1/2), 2.28 eV for O on Se (4+), 1.70 eV for interstitial Bi (2+, spin 1/2), 2.06 eV for Se on O (2+), 4.37 eV for O on Bi (3+), 2.94 eV for Bi on O (2+, spin 1/2), 1.90 eV for O on Se (+, spin 1/2), 3.38 eV for O on Bi (+), 4.37 eV for Se on O (+, spin 1/2) and 5.04 eV for Bi on O (+). Where a defect costs more at a greater charge, by these energies it never takes that charge with the Fermi level in the gap. For a lower form of Bi on O (3+) there is only a rough estimate from PBEsol, by which it would pin the Fermi level later. Around the SeO₄ vacancy (2+), its 8 nearest Bi (at first 3.88 Å away) move about 0.05 Å outwards, and its 4 nearest Se (at first 4.06 Å away) move about 0.15 Å inwards, counted from where the ion's middle was.", "n-type limit: 1.27 eV, counted from the conduction-band bottom into the gap. With the Fermi level there, the Bi vacancy (3−) costs nothing. This is in the same growth. The limit depends on how stable solid Bi₁₄O₁₆(SeO₄)₅ and solid Bi₂O(SeO₄)₂ really are, for which only a predicted structure was used.", "In that growth, with the Fermi level at the conduction-band bottom, the formation energies, in the order in which the acceptors would pin it, are −3.82 eV for the Bi vacancy (3−), −5.50 eV for the Se vacancy (6−), −4.51 eV for O on Bi (5−), −4.94 eV for O on Se (6−), −3.82 eV for O on Se (5−, spin 1/2), −2.26 eV for O on Bi (3−), −2.98 eV for O on Bi (4−, spin 1/2), −3.71 eV for the Se vacancy (5−, spin 1/2), −1.48 eV for interstitial O (2−), −5.36 eV for O on Se (8−), −2.38 eV for O on Se (4−), −4.11 eV for O on Se (7−, spin 1/2), −1.00 eV for O on Se (3−, spin 1/2), −0.45 eV for O on Bi (2−, spin 1/2), 1.10 eV for Se on O (4−), 0.53 eV for interstitial O (−, spin 1/2), 1.28 eV for O on Se (2−), 2.60 eV for Se on O (3−, spin 1/2), 4.97 eV for Bi on O (3−), 3.47 eV for Se on O (2−), 1.86 eV for O on Bi (−), 5.52 eV for Bi on O (2−, spin 1/2), 4.99 eV for Se on O (−, spin 1/2) and 7.78 eV for Bi on O (−). Where a defect costs more at a greater charge, by these energies it never takes that charge with the Fermi level in the gap. For a lower form of Bi on O (−), a lower form of Bi on O (3−) and a lower form of Se on O (2−) there is only a rough estimate from PBEsol, by which each would pin the Fermi level later. Around the Bi vacancy (3−), its 8 nearest O (at first 2.32 to 2.66 Å away) move by 0.1 to 0.3 Å outwards.", "HSE06 often falls short in a gap this wide. DD-RSH-CAM, a hybrid whose exact exchange follows the crystal's screening in r²SCAN, puts the band edges 4.3 eV apart, by our DFT code and without spin–orbit coupling. In oxides that is often 0.5 eV or more too wide. With its edges in place of HSE06's, the same defects would give a p-type limit of 2.30 eV and an n-type limit of 1.58 eV. In our tests on four oxides and nitrides, published n-type limits lay within about 0.2 eV of DD-RSH-CAM's, and three p-type ones between the two hybrids'.", "The O vacancy (+), O on Bi (2+), Se on O (8+), Se on O (5+), Se on O (7+), Se on Bi (3+) and Se on Bi (2+) are left out, since each doesn't hold that charge here, and takes electrons from the valence band or from distant atoms. Whether a defect holds a charge was tested only in PBEsol or r²SCAN, so a state that is left out might be held with the Fermi level between r²SCAN's band edge and HSE06's. A hole or an electron in a wide orbital that is made of a band's own states is taken to move with that band's edge from r²SCAN to HSE06. The formation energies above include that change, which is 2.12 eV for O on Bi (3+) and 2.12 eV for O on Se (4+).", "The remaining notes are on the crystal's structure and ground state.", "Without spin–orbit coupling, a wide gap in r²SCAN of an oxide of Bi is typically within about 10% of the measured edge of absorption."]}, "run_times": {"this_property": ["Our DFT code, r²SCAN single point, 2 runs (18 atoms): 10 s (36 k-points) and 22 s (160 k-points) on 4 vCPUs (AMD EPYC).", "Our DFT code, HSE06 single point with band energies (18 atoms, 36 k-points, bands at 3 k-points): 70 s on 16 vCPUs (AMD EPYC).", "Our DFT code, r²SCAN single point with band energies (18 atoms, 72 k-points, bands at 4 k-points): 17 s on 4 vCPUs (AMD EPYC).", "Our DFT code, r²SCAN DFPT Γ-point phonons, permittivity and Born charges with their ground state (18 atoms, 75 k-points, further k-points of its own for the field's response): 56 s on 16 vCPUs (AMD EPYC).", "pydefect, finite-size charge corrections, 175 runs: 1 to 4 s each on 4 vCPUs (AMD EPYC), summing to 6.4 min.", "Our DFT code, r²SCAN DFPT permittivity and Born charges with their ground state (18 atoms, 75 k-points, further k-points of its own for the field's response): 27 s on 16 vCPUs (AMD EPYC).", "Our DFT code, RPA@r²SCAN dielectric matrix at one q-point with its ground state (18 atoms, 4 k-points, 1,045 empty bands, 150 eV screening cutoff): 29 s on 16 vCPUs (AMD EPYC).", "Our DFT code, DD-RSH-CAM single point (18 atoms, 36 k-points): 52 s on 16 vCPUs (AMD EPYC).", "Our DFT code, DD-RSH-CAM's screened stand-in single point with band energies (18 atoms, 36 k-points, bands at 3 k-points): 80 s on 16 vCPUs (AMD EPYC).", "Its runs, timed or not, include those on the perfect crystal, and any on an element, but not those behind its hull of competing phases."]}}